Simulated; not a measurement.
{"reaction": "InBr3(OH2) → InBr3 + H2O", "what": "Loss of OH2 from aquatribromoindium as a neutral molecule, in the gas", "ligands": {"OH2": "aqua"}, "about": "Each species is calculated as one uncharged molecule in vacuum, in its lowest form found, whatever its form in a real solid, liquid or vapour. Molecules are chosen to fill series, and some have never been made.", "series": ["Loss of OH2 from MBr3(OH2) as a neutral molecule, in the gas", "Loss of L from InBr3L as a neutral molecule, in the gas", "Loss of OH2 from In(OH2)Z3 as a neutral molecule, in the gas"], "method": {"program": "The DFT code, in Gaussian basis sets, with all electrons and scalar relativity (X2C).", "structures": "Shapes, conformers and spins were searched with the learned potential OrbMol-v2. The lowest few of each spin were then relaxed in PBE0-D3(BJ), which also gave the harmonic vibrations. That used x2c-TZVPPall on C and H, and the energies' basis on other atoms.", "energies": "Single points on those structures, each with a search for lower electronic states, in x2c-TZVPPall (quadruple zeta from K on) with added diffuse functions, and with no counterpoise correction. Open shells are unrestricted, and so is a singlet where that lowers it. Each species has the spin that is lowest in ωB97M-V, which is the main method. ωB97M(2) is a double hybrid.", "CCSD(T)": "On restricted Hartree–Fock orbitals, in x2c-TZVPPall, plus MP2's change on going to x2c-QZVPPall with added diffuse functions. Hf to Hg instead have cc-pwCVTZ-PP and cc-pwCVQZ-PP, with core potentials. The valence is correlated, with any shells just under it, and the rest is frozen. It isn't extrapolated to a complete basis.", "thermal_terms": "An ideal gas at 1 bar, of rigid rotors with PBE0-D3(BJ)'s unscaled harmonic vibrations. The entropy of modes under about 100 cm⁻¹ is damped by Grimme's formula. Only one conformer counts, so entropies and free energies of floppy molecules are rough. All the methods share these terms, and the spin–orbit shift.", "charges_and_bond_orders": "Intrinsic charges and spin populations come from the DFT code's own form of intrinsic atomic orbitals, and bond orders are Wiberg–Mayer indices in similar orbitals.", "spin_orbit_coupling": "Its shift is that of self-consistent two-component PBE0, in a triple-zeta basis with spin–orbit core potentials on heavy atoms. A light degenerate radical has its first-order lowering instead, and a free F, Cl or Br atom has its hydride's shift plus that lowering (an atom's from the DFT code's built-in PBE atom)."}, "check_against_measurements": "On 25 measured binding enthalpies of neutral ligands (mostly CO on transition metals, and amines and ethers on group 13), ωB97M-V is off by a mean of 13 kJ/mol (12%), and misses the marks that were set beforehand. Its changes between like molecules are 52% off, and 23 of the 27 clear ones have the right sign. The other methods' mean errors are PBE0-D3(BJ) 14% (a miss), r²SCAN-D4 17% (a miss), ωB97M(2) 27% (a miss), CCSD(T) 9.9% on 18. CCSD(T)'s leaves out 2 cases with a free Cu atom or opposed spins, withheld by a rule made after this check showed that such values can be far off.", "check_of_the_search": "Of 139 random reactions that were searched again, with 2.5 times the effort and other random starts, 0 of 263 species and 2 of 32 saddles came out over 4 kJ/mol lower. The largest fall in a barrier was 41 kJ/mol (13%). The reaction enthalpies moved by a mean of 0.1 kJ/mol (0.04%). That leaves out 1 whose repeat hadn't ended.", "products_less_reactants": {"enthalpy_at_298_K_kJ_per_mol": {"ωB97M-V": 72.8, "PBE0-D3(BJ)": 68.2, "r²SCAN-D4": 73.5, "ωB97M(2)": 72.4, "CCSD(T)": 70.0}, "agreement": "The 5 values agree on its sign. They span 5 kJ/mol, or 7% of ωB97M-V's.", "its_parts_kJ_per_mol": {"ωB97M-V electronic energy": 80.1, "spin–orbit shift": -0.5, "PBE0-D3(BJ) zero-point energy": -8.7, "heating to 298 K": 1.9}, "PBE0-D3(BJ)_entropy_at_298_K_J_per_mol_K": 122, "ωB97M-V_Gibbs_energy_at_1_bar_kJ_per_mol": {"298 K": 36, "500 K": 11, "700 K": -14}, "D3(BJ)_dispersion's_part_of_PBE0's_value_kJ_per_mol": 7.2}, "the_broken_bond_in_PBE0-D3(BJ)": {"ligand": "OH2", "distances_Å": {"In–O": 2.314}, "bond_order": 0.26, "relaxed_force_constant_N_per_m": 66, "ligand's_intrinsic_charge_e": 0.15, "ligand's_Bader_charge_e": 0.06, "electronic_energy_to_part_the_unrelaxed_fragments_kJ_per_mol": 82, "their_relaxation_afterwards_kJ_per_mol": {"the rest": -7, "the ligand": 0}}, "ceilings_on_the_rate": {"method": "A rough ceiling, as no path was searched: the equilibrium constant, times the rate at which the two products would rejoin if every collision of hard spheres 5 Å across did so, and at most kT/h. A barrier to rejoining, a change of spin or the need to line up makes the real rate lower, perhaps by powers of ten. It's the forward rate alone, in the high-pressure limit, so a small molecule at a reactor's pressure can be far slower, and a surface far faster. The rates aren't checked against measurements, and an error of 10 kJ/mol changes one 8-fold at 300 °C. The methods share their entropies, whose error can be tenfold too, and isn't in the spread.", "200 °C": {"log10_of_the_rate_per_s": {"ωB97M-V": 8.4, "PBE0-D3(BJ)": 8.9, "r²SCAN-D4": 8.3, "ωB97M(2)": 8.4, "CCSD(T)": 8.7}, "spread_across_methods_in_powers_of_ten": 0.6, "in_ωB97M-V": {"set_by": "the products' parting", "ΔH_kJ_per_mol": 71, "log10_of_the_prefactor_of_exp(−ΔH/RT)_per_s": 16.2}}, "300 °C": {"log10_of_the_rate_per_s": {"ωB97M-V": 9.8, "PBE0-D3(BJ)": 10.2, "r²SCAN-D4": 9.7, "ωB97M(2)": 9.8, "CCSD(T)": 10.0}, "spread_across_methods_in_powers_of_ten": 0.5, "in_ωB97M-V": {"set_by": "the products' parting", "ΔH_kJ_per_mol": 70, "log10_of_the_prefactor_of_exp(−ΔH/RT)_per_s": 16.1}}, "400 °C": {"log10_of_the_rate_per_s": {"ωB97M-V": 10.7, "PBE0-D3(BJ)": 11.1, "r²SCAN-D4": 10.7, "ωB97M(2)": 10.8, "CCSD(T)": 10.9}, "spread_across_methods_in_powers_of_ten": 0.4, "in_ωB97M-V": {"set_by": "the products' parting", "ΔH_kJ_per_mol": 68, "log10_of_the_prefactor_of_exp(−ΔH/RT)_per_s": 16.0}}}, "species": [{"species": "InBr3(OH2)", "name": "aquatribromoindium", "formula": "H2Br3InO", "spin": "singlet", "starts_relaxed": {"by the learned potential": 40, "by DFT, until clearly higher": 4}, "in_PBE0-D3(BJ)": {"bonds_to_the_centre": [{"ligand": "Br", "count": 2, "distances_Å": {"In–Br": 2.469}, "bond_order": 0.89, "relaxed_force_constant_N_per_m": 164, "ligand's_intrinsic_charge_e": -0.34}, {"ligand": "Br", "count": 1, "distances_Å": {"In–Br": 2.446}, "bond_order": 0.95, "relaxed_force_constant_N_per_m": 187, "ligand's_intrinsic_charge_e": -0.3}, {"ligand": "OH2", "count": 1, "distances_Å": {"In–O": 2.314}, "bond_order": 0.26, "relaxed_force_constant_N_per_m": 66, "ligand's_intrinsic_charge_e": 0.15}], "angles_degrees": {"Br–In–Br": [118, 119], "Br–In–O": [91, 105]}, "centre's_charge_e": {"intrinsic": 0.82, "Bader": 1.51}, "dipole_moment_D": 3.76, "highest_filled_level_eV": -8.32, "orbital_gap_eV": 6.0, "zero_point_energy_kJ_per_mol": 71.3, "entropy_at_298_K_J_per_mol_K": 432, "strongest_harmonic_infrared_bands_[cm⁻¹,km/mol]": [[265, 70], [485, 313], [1625, 83], [3784, 44], [3881, 125]], "atoms_Å": "In 0.000 0.000 0.000; Br 0.561 -2.403 -0.099; Br -2.265 0.727 -0.569; Br 1.851 1.633 -0.083; O 0.050 -0.024 2.313; H 0.284 -0.913 2.603; H 0.757 0.561 2.609"}}, {"species": "InBr3", "name": "indium tribromide", "formula": "Br3In", "spin": "singlet", "starts_relaxed": {"by the learned potential": 16, "by DFT, until clearly higher": 3}, "in_PBE0-D3(BJ)": {"bonds_to_the_centre": [{"ligand": "Br", "count": 3, "distances_Å": {"In–Br": 2.436}, "bond_order": 0.98, "relaxed_force_constant_N_per_m": 194, "ligand's_intrinsic_charge_e": -0.27}], "angles_degrees": {"Br–In–Br": [120]}, "centre's_charge_e": {"intrinsic": 0.81, "Bader": 1.43}, "dipole_moment_D": 0.01, "highest_filled_level_eV": -8.71, "orbital_gap_eV": 5.73, "zero_point_energy_kJ_per_mol": 5.9, "entropy_at_298_K_J_per_mol_K": 365, "strongest_harmonic_infrared_bands_[cm⁻¹,km/mol]": [[285, 93]], "atoms_Å": "In 0.000 0.000 0.000; Br 0.646 -1.495 -1.812; Br -0.033 2.409 -0.359; Br -0.618 -0.919 2.170"}}, {"species": "H2O", "name": "water", "formula": "H2O", "smiles": "O", "spin": "singlet"}], "run_times": ["search over shapes, conformers and spins, with the learned potential OrbMol-v2, 3 runs (3 to 7 atoms): 13 to 45 s each on 4 vCPUs (AMD EPYC).", "PBE0-D3(BJ) relaxations and vibrations, in the DFT code (7 atoms): 606 s on 8 vCPUs (AMD EPYC).", "single points in four functionals, with PBE0's charges and bond orders, in the DFT code (7 atoms): 112 s on 8 vCPUs (AMD EPYC).", "PBE0-D3(BJ) relaxations and vibrations, in the DFT code, 2 runs (3 to 4 atoms): 7 to 284 s each on 4 vCPUs (AMD EPYC).", "single points in four functionals, with PBE0's charges and bond orders, in the DFT code, 2 runs (3 to 4 atoms): 13 to 57 s each on 4 vCPUs (AMD EPYC).", "PBE0 single points without and with spin–orbit coupling, in the DFT code, 3 runs (3 to 7 atoms): 3 to 15 s each on 4 vCPUs (AMD EPYC).", "CCSD(T) in a triple-zeta basis, and MP2 in a quadruple-zeta one, in the DFT code, 2 runs (4 to 7 atoms): 29 to 81 s each on 16 vCPUs (AMD EPYC).", "CCSD(T) in a triple-zeta basis, and MP2 in a quadruple-zeta one, in the DFT code (3 atoms): 3 s on 4 vCPUs (AMD EPYC).", "PBE0-D3(BJ) single points of the two unrelaxed fragments, in the DFT code (4 atoms): 15 s on 4 vCPUs (AMD EPYC)."]}